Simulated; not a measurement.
{"formula": "CoGeTeO6", "space_group": "P-31c", "property": "magnetic ordering temperature, exchange couplings and magnons", "method": {"name": "r²SCAN+U (U = 2.3 eV on Co) fit to collinear orders' energies, with a classical Monte Carlo", "program": "The DFT code and UppASD 6.0.2", "known_error": "On oxides and fluorides with a U it was mostly too low, and came within a quarter of the measured ordering temperature for 7 of 9 in our first test but only 1 of 11 in a second, where it gave 0.1 to 2 times the measured one, and it was far too high for a ferromagnetic iodide."}, "notes": ["These values belong to the calculated collinear order, which may well not be the real one, and another order would have others.", "The couplings are from the energies of collinear orders, with the relaxed crystal held. 11 runs were made, in cells of up to 36 atoms. The k-meshes have 24 to 75 points.", "The model leaves out anisotropy, which can hold a collinear order against a small gain.", "The Curie–Weiss temperature is much rougher than an ordering temperature, and can have the wrong sign where couplings compete.", "A coupling's neighbours are the number of such pairs that an atom of its first site has, on average.", "With the same couplings, quantum spins S would have mean-field and Curie–Weiss temperatures (S + 1)/S times as large as these classical ones.", "With a U the couplings and magnons may still be too strong. Classical spins order too low, which can hide that in the temperature.", "The values leave out spin–orbit coupling.", "The remaining notes are on the crystal's structure and ground state.", "In our tests on oxides, the gap in r²SCAN with a U missed measured ones by 0.5 eV on average, and was about as often too wide as too narrow.", "r²SCAN+U can choose the wrong magnetic order, or give one to a crystal that really has none."], "caution": "Some of these results are doubtful; see the notes after them.", "values": {"neel_temperature_K": null, "mean_field_temperature_K": null, "curie_weiss_temperature_K": -25, "model_keeps_the_order": false, "magnon_bandwidth_meV": null, "mean_spins_with_what_they_induce_μB": {"Co": 3.0}, "chief_couplings": [{"pair": "Co–Co", "distance_Å": 4.5, "neighbours": 2, "spins": "opposed", "J_meV": -0.03}, {"pair": "Co–Co", "distance_Å": 4.99, "neighbours": 6, "spins": "parallel", "J_meV": -0.05}, {"pair": "Co–Co", "distance_Å": 6.72, "neighbours": 6, "spins": "opposed", "J_meV": -1.0}]}, "structure": {"cell": {"a": 4.988, "c": 9.003}, "sites": [["Co", "2b", 0, 0, 0], ["Ge", "2c", "1/3", "2/3", 0.25], ["Te", "2d", "2/3", "1/3", 0.25], ["O", "12i", 0.0049, 0.3599, 0.1346]], "relaxed_in": "r²SCAN+U (U = 2.3 eV on Co)", "starting_structure": "a calculated one from the Alexandria database"}, "ground_state": {"method": "r²SCAN+U", "program": "dft", "energy_above_hull_meV_per_atom": 16, "magnetic_order": "antiferromagnetic"}, "notes_on_the_results": {"notes": ["They are fitted to E = −Σ J e·e over pairs of unit vectors, so a positive J favours parallel spins. There are 4 couplings, out to 9.0 Å, which take in those of longer bonds. Of the couplings, 1 is too small to tell from none, and taken as none. The fit has no separate term for 2 bonds within that reach. The fit misses the energies by 0.01 meV per spin, where those energies span 6.1 meV per spin.", "All of one atom's couplings add up to: Co +5.78 meV. In such a sum each counts as positive where it favours this order. In the model, parallel spins lie 6.1 meV per spin above this order, with the structure held.", "Cooled in UppASD, the model ends in a spiral or canted state, 0.17 meV per spin below this order. That gain is 5.7% of the cooled state's energy. In that state the Co–Co pairs at 4.50 Å that are opposed in this order have a mean cosine of +0.50, and the Co–Co pairs at 4.99 Å that are parallel in this order have a mean cosine of −0.50.", "In a classical Monte Carlo (UppASD) the cooled state orders at 18 K, against 24 K in mean field. Since that state isn't the collinear order that was calculated, neither of its temperatures is given as a value."]}, "run_times": {"this_property": ["r²SCAN+U single point, 2 runs (18 atoms, 75 k-points, spin-polarised): 18 to 20 s each on 4 vCPUs (AMD EPYC).", "r²SCAN+U single point, 9 runs (36 atoms, spin-polarised): from 11 s to 24 s (both of those: 24 k-points) on 16 vCPUs (AMD EPYC), summing to 2.4 min.", "UppASD, classical Heisenberg Monte Carlo temperature scan with the model's ground state (2 spins and 14 couplings per cell, supercells of some thousands of spins): 23 s on 16 vCPUs (AMD EPYC).", "Together these used 47 vCPU-minutes."]}}